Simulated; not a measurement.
{"formula": "Ba6PdCu", "space_group": "P-31c", "property": "surface energy and work function", "of": {"face": "(1 0 -1 0)", "termination": "half a plane of Ba4Pd2, with Ba4Cu at 2.25 Å beneath it as cut"}, "method": {"name": "r²SCAN on a slab", "program": "dft", "known_error": "In our r²SCAN tests on four faces of Fe and Ni, work functions were 0.25 to 1.0 eV too low, and Fe's mean surface energy matched measurement; other magnets' are untested."}, "notes": ["The slab was started in the crystal's magnetic order, and no other was tried at the face.", "The surface stress is rough: in our test on one face of a metal, it went from 0.8 to 1.9 N/m with the mesh and the thickness.", "The cut leaves half of one plane on each side, and a face that ends in a whole plane can have very different values.", "The cut breaks 3.3 Ba–Pd (3.19 Å) and 1.7 Ba–Cu (3.27 Å) bonds per nm², for the two new faces together.", "The slab is bare and stoichiometric. A learned potential (PET-OMat) chose its cut and starting positions, from which r²SCAN relaxed it, with its middle held. A reconstruction may have been missed, and no other thickness was tried.", "The remaining notes are on the crystal's structure and ground state.", "r²SCAN can give a metal moments that are too large, or that the real one lacks, and can choose the wrong order."], "caution": "Some of these results are doubtful; see the notes after them.", "structure": {"cell": {"a": 7.938, "c": 15.184}, "sites": [["Ba", "12i", 0.0058, 0.3288, 0.123], ["Pd", "2b", 0, 0, 0], ["Cu", "2c", "1/3", "2/3", 0.25]], "relaxed_in": "r²SCAN", "starting_structure": "a calculated one from the Alexandria database", "slab": {"atoms": 32, "thickness_A": 13.7, "surface_cell": {"a": 7.94, "b": 15.18, "gamma": 90.0}}}, "values": {"surface_energy_J_per_m2": 0.43, "work_function_eV": 2.34, "tensile_surface_stress_averaged_over_directions_N_per_m": 0.1, "outer_atoms_move_out_from_slab_middle_A": {"Ba": {"least": -0.59, "greatest": -0.49}, "Pd": -2.63}}, "ground_state": {"method": "r²SCAN", "program": "dft", "energy_above_hull_meV_per_atom": 30, "magnetic_order": "ferromagnetic", "kind_of_order_is_decided_in_this_method": false}, "notes_on_the_results": {"notes": ["Relaxing forms new Ba–Pd bonds of 3.52 Å in place of severed ones.", "It moves Pd atoms by up to 2.7 Å, so the values are of a face that has rearranged, and may no longer end as it was cut.", "Another cut of this face gives 0.36 J/m².", "The remaining notes are on the crystal's structure and ground state.", "The magnetic order is undecided, since no order with opposed spins was tried."]}, "run_times": {"this_property": ["The learned potential PET-OMat, first guess at the structure, which DFT may not use (16 atoms): 8 s on 4 vCPUs (AMD EPYC).", "The learned potential PET-OMat, screening and relaxations of candidate slabs, 3 runs (at most 96 atoms): from 29 s (1 face) to 5.2 min (14 faces) on 16 vCPUs, summing to 7.6 min.", "r²SCAN relaxation in a fixed cell, 6 runs (spin-polarised, cell with vacuum): from 2.4 min (16 atoms, 25 k-points, 4 steps) to 72 min (32 atoms, 15 k-points, 6 steps) on 16 vCPUs, summing to 2.2 h.", "r²SCAN relaxation in a fixed cell (64 atoms, 9 k-points, spin-polarised, cell with vacuum, 20 steps): 2.7 h on 32 vCPUs (Intel Xeon).", "r²SCAN single point, 12 runs (spin-polarised): from 71 s (16 atoms, 49 k-points, cell with vacuum) to 2.6 h (64 atoms, 16 k-points, cell with vacuum) on 16 vCPUs, summing to 5.8 h.", "Together these used 218 vCPU-hours.", "These runs were for 7 cuts of its faces together."]}}